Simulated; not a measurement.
{"formula": "RbAu3Ga2", "space_group": "Pnma", "property": "plasma frequency and Fermi velocity", "method": {"name": "r²SCAN", "program": "The DFT code and BoltzTraP2 26.3.1", "known_error": "In our tests on 28 metals, its plasma frequencies missed the measured ones by 13% in the median and were mostly too high, most of all in the magnets Fe and FeSn, at 1.7 and 2.6 times the measured."}, "notes": ["BoltzTraP2 interpolated the bands from 476 irreducible k-points. The sums over the Fermi surface are at 300 K, without spin–orbit coupling. The plasma frequency is Drude's, unscreened. All electrons are taken to have one mean free path λ, which isn't calculated. Correlations that make electrons heavier are left out."], "values": {"plasma_frequency_eV": 2.94, "rms_fermi_velocity_1e5_m_per_s": 5.18, "resistivity_times_mean_free_path_1e-16_ohm_m2": 31.6, "lowest_plasma_frequency_eV": 2.0, "highest_plasma_frequency_eV": 3.78, "resistivity_times_mean_free_path_along_best_axis_1e-16_ohm_m2": 20.1, "resistivity_times_mean_free_path_along_worst_axis_1e-16_ohm_m2": 58.2}, "structure": {"cell": {"a": 13.419, "b": 5.64, "c": 7.043}, "sites": [["Rb", "4c", 0.0727, 0.25, 0.0992], ["Au", "4c", 0.2853, 0.25, 0.3905], ["Au", "4c", 0.29, 0.25, 0.7991], ["Au", "4c", 0.4952, 0.25, 0.923], ["Ga", "8d", 0.1541, 0.5026, 0.6033]], "relaxed_in": "r²SCAN", "starting_structure": "a measured one from the Crystallography Open Database"}, "ground_state": {"method": "r²SCAN", "program": "dft", "energy_above_hull_meV_per_atom": 0, "magnetic_order": "none"}, "notes_on_the_results": {"notes": ["The plasma frequency is 3.78 eV along b, 2.75 along a and 2.00 along c, with a root mean square of 2.94. On their own k-mesh, these sums have 0.27 states per eV and atom at the Fermi level.", "The resistivity times λ is 20.1 × 10⁻¹⁶ Ω m² along b, 35.5 along a and 58.2 along c, with a harmonic mean of 31.6."]}, "run_times": {"this_property": ["r²SCAN single point with band energies, 7 runs (24 atoms, 80 k-points): from 26 s (bands at 36 k-points) to 4.3 min (bands at 320 k-points) on 16 vCPUs, summing to 12 min.", "BoltzTraP2, band interpolation and Boltzmann transport, 4 runs (24 atoms): from 3 s (7 bands, 36 irreducible k-points) to 4 s (8 bands, 476 irreducible k-points) on 4 vCPUs (Intel Xeon), summing to 13 s.", "Together these used 3.3 vCPU-hours."]}}